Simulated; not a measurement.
{"formula": "Na3LiPb2O6", "space_group": "C2/m", "property": "relaxed structure and formation energy", "method": {"name": "r²SCAN", "program": "dft", "known_error": "On oxides and halides in our tests, it missed measured formation enthalpies by 0.07 eV per atom and volumes by 1% on average. Its competing phases and elements may have used any of our builds. Put on one zero, their energies agreed within 0.13 meV per atom in nine of ten, but about one magnetic run in fifty ended in another state."}, "notes": ["A learned potential took the relaxation's first steps, and DFT finished it. No distortion of lower symmetry was looked for, except any that an order of spins or orbitals brings, so the crystal may be unstable against one.", "The values with spin–orbit coupling rest on a further run, with no atom moved. All the others leave it out. In our tests on four compounds of Pb, formation energies lay 0.12 eV per atom below measured enthalpies on average without the coupling, and 0.03 below with it.", "The hull is built from a list of measured and predicted phases of these elements, in the same method. Most of those were relaxed by a learned potential and then loosely by DFT, which in a few left the potential's cell as it was.", "Without spin–orbit coupling, which lowers free atoms of Tl, Pb, Bi and Po, the cohesive energy is too high.", "A label such as Na1 counts that element's sites, in the structure's order.", "The formation energy is relative to bcc Na, bcc Li, fcc Pb and O₂ molecules.", "Our list of phases has no other structure of this formula, so none was compared.", "The gap in r²SCAN is typically 20 to 30% too narrow, by our tests."], "structure": {"cell": {"a": 5.627, "b": 9.75, "c": 5.76, "beta": 108.86}, "sites": [["Na", "2a", 0, 0, 0], ["Na", "4g", 0, 0.3418, 0], ["Li", "2d", 0, 0.5, 0.5], ["Pb", "4h", 0, 0.1672, 0.5], ["O", "4i", 0.2281, 0, 0.7188], ["O", "8j", 0.2466, 0.3272, 0.7205]], "relaxed_in": "r²SCAN", "before_relaxation": {"source": "a calculated one from the Open Quantum Materials Database", "space_group": "C2/m", "cell": {"a": 5.617, "b": 9.73, "c": 5.705, "beta": 108.9}, "sites": [["Na", "2a", 0, 0, 0], ["Na", "4g", 0, 0.3424, 0], ["Li", "2d", 0, 0.5, 0.5], ["Pb", "4h", 0, 0.1675, 0.5], ["O", "4i", 0.2337, 0, 0.7215], ["O", "8j", 0.2455, 0.3295, 0.7248]]}}, "values": {"formation_energy_eV_per_atom": -1.518, "energy_above_hull_meV_per_atom": 0, "cohesive_energy_eV_per_atom": 3.81, "band_gap_eV": 1.91, "gap_is_direct": false, "least_direct_gap_eV": 1.99, "density_g_per_cm3": 6.51, "volume_Å3_per_atom": 12.46, "magnetic_order": "none", "formation_energy_with_spin_orbit_eV_per_atom": -1.478, "band_gap_with_spin_orbit_eV": 1.9, "least_direct_gap_with_spin_orbit_eV": 1.98, "dimensions_of_bonding": 3, "is_polar": false, "nearest_neighbours_Å": {"Pb–O": 2.2, "Li–O": 2.28, "Na–O": 2.37}, "neighbours": {"Na1": "6 O (2 at 2.37 and 4 at 2.45 Å) [NaO₆ octahedron, angles 83 to 97°]", "Na2": "6 O (2 at 2.40, 2 at 2.42 and 2 at 2.45 Å) [NaO₆ octahedron, angles 82 to 100°]", "Li": "6 O (2 at 2.28 and 4 at 2.29 Å) [LiO₆ octahedron, angles 85 to 95°]", "Pb": "6 O at 2.20 Å [PbO₆ octahedron, angles 84 to 93°]", "O1": "2 Pb at 2.20 Å, 1 Li at 2.28 Å and 3 Na (1 at 2.37 and 2 at 2.40 Å)", "O2": "2 Pb at 2.20 Å, 1 Li at 2.29 Å and 3 Na (1 at 2.42 and 2 at 2.45 Å)"}, "shortest_distances_of_other_pairs_Å": {"Na–Na": 3.08, "Pb–Pb": 3.24, "Li–Pb": 3.24, "Na–Li": 3.27, "Na–Pb": 3.31}, "lowest_mixture_of_other_formulas": [{"formula": "Na2PbO3", "space_group": "C2/c", "share_of_atoms": 0.75, "formation_energy_eV_per_atom": -1.494, "structure_is_from": "the Materials Project"}, {"formula": "Li2PbO3", "space_group": "C2/c", "share_of_atoms": 0.25, "formation_energy_eV_per_atom": -1.583, "structure_is_from": "the Materials Project"}], "energy_above_that_mixture_meV_per_atom": -2}, "notes_on_the_results": {"notes": ["Through its 6 O, each Na shares edges with 6 Na, 2 Li and 4 Pb, and corners with 2 Li and 4 Pb. Through its 6 O, Li shares edges with 6 Na and 6 Pb, and corners with 6 Na. Through its 6 O, Pb shares edges with 6 Na, 3 Li and 3 Pb, and corners with 6 Na.", "The relaxed crystal is itself among the listed phases, one from OQMD.", "No moments survive from a start with parallel spins.", "The band gap is indirect, from the zone-boundary point k = (0, 0, 0.5) to Γ. The least direct gap lies at Γ. Here k is in the reciprocal axes of the conventional cell."]}, "run_times": {"relaxation_and_ground_state": ["The learned potential PET-MAD, first guess at the structure, which DFT may not use (12 atoms): 10 s on 4 vCPUs (AMD EPYC).", "r²SCAN single point, 3 runs (12 atoms): from 7 s (36 k-points) to 17 s (294 k-points) on 4 vCPUs (Intel Xeon), summing to 40 s.", "r²SCAN relaxation (12 atoms, 4×4×4 k-mesh, 6 steps): 20 s on 4 vCPUs (Intel Xeon).", "r²SCAN single point with band energies (12 atoms, 4×4×4 k-mesh, bands at 129 k-points): 13 s on 16 vCPUs (Intel Xeon).", "r²SCAN single point with band energies (12 atoms, 4×4×4 k-mesh, bands at 19 k-points): 7 s on 4 vCPUs (Intel Xeon).", "r²SCAN+SOC single point with band energies (12 atoms, 36 k-points, bands at 12 k-points): 5 s on 16 vCPUs (AMD EPYC).", "Together these used 9.9 vCPU-minutes."]}}